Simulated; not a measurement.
{"formula": "Fe5NiIr4", "space_group": "P4/mmm", "property": "altermagnetism and spin splitting", "method": {"name": "r²SCAN", "program": "dft", "known_error": "Its classing of a given order agreed with a second analysis for all 137 antiferromagnets in our tests, so it is as sure as the calculated order and structure."}, "notes": ["The values leave out spin–orbit coupling.", "The remaining notes are on the crystal's structure and ground state.", "r²SCAN puts the magnetic metals Cr, Fe and Co too low in energy beside many of their compounds, so one that has been made can seem unstable, most of all where that element is among its competing phases.", "r²SCAN can give a metal moments that are too large, or that the real one lacks, and can choose the wrong order."], "caution": "The crystal's structure or ground state is in some doubt; see the notes after the results.", "structure": {"cell": {"a": 2.829, "c": 16.244}, "sites": [["Fe", "1a", 0, 0, 0], ["Fe", "2g", 0, 0, 0.2056], ["Fe", "2g", 0, 0, 0.4094], ["Ni", "1d", 0.5, 0.5, 0.5], ["Ir", "2h", 0.5, 0.5, 0.1031], ["Ir", "2h", 0.5, 0.5, 0.3098]], "relaxed_in": "r²SCAN", "starting_structure": "a calculated one from the Alexandria database"}, "values": {"is_altermagnet": false, "largest_spin_moment_within_a_sphere_μB": 3.29}, "ground_state": {"method": "r²SCAN", "program": "dft", "energy_above_hull_meV_per_atom": 32, "magnetic_order": "antiferromagnetic"}, "notes_on_the_results": {"notes": ["In the calculated order, spins are opposed in half of the Fe1–Fe1 pairs at 2.83 Å and in half of the Fe2–Fe2 pairs at 2.83 Å. An element's sites are numbered as they come in the structure. The real crystal's pattern can be another.", "It isn't an altermagnet, since a translation takes one spin's atoms to the other's, which makes the two spins' bands the same at every k-point. None of the orders that were searched is one.", "The remaining notes are on the crystal's structure and ground state.", "In its magnetic order, a distortion strains the crystal by up to 0.7%, which is averaged out in the structure that is given."]}}